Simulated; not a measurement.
{"formula": "Fe2Pd9In", "space_group": "P4/mmm", "property": "orbital make-up of the electronic states", "method": {"name": "r²SCAN, with Löwdin's projections of the states", "program": "our DFT code", "known_error": "In our tests on 61 crystals, our DFT code and VASP agreed within 0.05 eV on a centre and 1 point on a share nine times in ten, but another choice of orbitals often changes a share by 10 to 60% of itself, and typically moves a centre by 0.1 eV, or by 0.3 for an early metal's d and 0.7 for a metal's p."}, "notes": ["Our DFT code projects the states on free atoms' orbitals, made orthogonal by Löwdin's method, and our own script averages over energy, so counts and shares are approximate.", "A shell's centre is the mean energy of the middle 80% of its filled states, over all its element's atoms, and its marks are the means around their 10% and 90% points. Its count includes its share of the bonds, so a formally empty shell has one too.", "Energies are from the Fermi level, and states are counted down to −12 eV, or −17 for In 5s and In 5p. A shell may have gaps between its marks, so its centre is a mean and needn't be a level. Weight in a distant band can pull a mark far out, and the centre too.", "Densities of states are of both spins, and are converged to about 5%, except beside narrow peaks and in dips. Those at the Fermi level are averaged over about 0.1 eV, so beside a steep edge they take in its tail.", "The rest of the states lies in shells that aren't named, such as most elements' outer s, or in no orbital, as between the atoms. Most metals' empty p shells aren't projected on, so their neighbours' counts and shares take in part of that weight.", "These states are calculated without spin–orbit coupling, which would split In 5p.", "The remaining notes are on the crystal's structure and ground state.", "r²SCAN puts the magnetic metals Cr, Fe and Co too low in energy beside many of their compounds, so one that has been made can seem unstable, most of all where that element is among its competing phases.", "r²SCAN can give a metal moments that are too large, or that the real one lacks, and can choose the wrong order."], "values": {"filled_shells": {"Fe 3d": {"electrons_per_atom": 6.3, "centre_eV": -4.04, "lower_mark_eV": -5.4, "upper_mark_eV": -1.3}, "Pd 4d": {"electrons_per_atom": 9.3, "centre_eV": -2.82, "lower_mark_eV": -4.8, "upper_mark_eV": -0.9}, "In 5s": {"electrons_per_atom": 1.1, "centre_eV": -6.0, "lower_mark_eV": -8.0, "upper_mark_eV": -0.8}, "In 5p": {"electrons_per_atom": 2.0, "centre_eV": -3.73, "lower_mark_eV": -5.9, "upper_mark_eV": -1.0}}, "states_at_the_fermi_level_per_eV_per_atom": 0.53, "mean_states_per_eV_per_atom_in_ranges_from_the_fermi_level": {"−1.5 to 0 eV": 1.13, "−0.3 to 0 eV": 0.74, "0 to 0.3 eV": 0.4, "0 to 1.5 eV": 0.67}, "shares_at_the_fermi_level_percent": {"Pd 4d": 70, "Fe 3d": 10, "In 5p": 3, "In 5s": 1, "the rest": 16}, "states_at_the_fermi_level_per_eV_per_atom_of_its_element": {"Fe 3d": 0.33, "Pd 4d": 0.49, "In 5s": 0.093, "In 5p": 0.18}}, "structure": {"cell": {"a": 3.911, "c": 11.693}, "sites": [["Fe", "2g", 0, 0, 0.3356], ["Pd", "1c", 0.5, 0.5, 0], ["Pd", "2e", 0, 0.5, 0.5], ["Pd", "2h", 0.5, 0.5, 0.3385], ["Pd", "4i", 0, 0.5, 0.1774], ["In", "1a", 0, 0, 0]], "relaxed_in": "r²SCAN", "starting_structure": "a calculated one from the Alexandria database"}, "ground_state": {"method": "r²SCAN", "program": "our DFT code", "energy_above_hull_meV_per_atom": 12, "magnetic_order": "ferromagnetic"}, "notes_on_the_results": {"notes": ["Within 1.5 eV of the Fermi level the density of states, per eV and atom and averaged over about 0.1 eV, is highest (2.23) at the lower end of that range. Within 1.5 eV of the Fermi level it is lowest (0.31) at the upper end of that range."]}, "run_times": {"this_property": ["Our DFT code, r²SCAN single point with density of states (12 atoms, 243 k-points, 1,734-point k-mesh for the density of states, spin-polarised): 50 s on 16 vCPUs (AMD EPYC)."]}}